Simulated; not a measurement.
{"formula": "Rb3U2NpO9", "space_group": "P-3m1", "property": "electric field gradients and quadrupole couplings", "method": {"name": "r²SCAN+U (U = 1 eV on uranium and 1 eV on Np)", "program": "dft", "known_error": "In our tests on 74 crystals, none a known magnet or with a U, 83 quadrupole couplings lay typically 10% from the measured ones, but small ones can be far off, and in four salts with nearly degenerate d orbitals Fe's Mössbauer splittings were mostly 1.6 to 3 times too large."}, "notes": ["The gradients are for atoms at rest. Vzz is the tensor's principal value of largest size. A coupling is the size of eQVzz/h, for the isotope's tabulated quadrupole moment Q (Stone, IAEA, INDC(NDS)-0833, 2021). A site's number counts its element's sites in the structure's order.", "Spin–orbit coupling is left out, which can move the gradients at and beside U and Np. In our tests it moved some heavy elements' by next to nothing, and Bi's in Bi₂Se₃ by over half.", "The gradients are those of the magnetic state, whose order, uneven filling of the orbitals or slight distortion can give a site a gradient or an asymmetry that the structure's symmetry forbids. Where it makes a site's atoms differ, the largest is given. An NQR line leaves out the hyperfine field of that order, which would split it.", "The remaining notes are on the crystal's structure and ground state.", "The ground state's moments on uranium and neptunium are the spins alone, without the orbital moments that spin–orbit coupling brings. The real moments on uranium and neptunium, and their order, may be quite different, or they may vanish.", "In our tests on UO₂, CeO₂ and CeF₃, the gap in r²SCAN+U was about 1 to 3 eV too narrow (against the measured gaps in Chen and Kaltsoyannis, J. Phys. Chem. C 126, 11426, 2022; Lukens et al., Chemical Science, 2023; and Itoh et al., Journal of Luminescence, 2009).", "With spin–orbit coupling a gap in r²SCAN+U is usually too narrow, so it needn't be nearer the real one than the gap without.", "r²SCAN+U can choose the wrong magnetic order, or give one to a crystal that really has none."], "caution": "The crystal's structure or ground state is in some doubt; see the notes after the results.", "structure": {"cell": {"a": 6.112, "c": 7.519}, "sites": [["Rb", "1a", 0, 0, 0], ["Rb", "2d", "1/3", "2/3", 0.3337], ["U", "2d", "1/3", "2/3", 0.8329], ["Np", "1b", 0, 0, 0.5], ["O", "3e", 0.5, 0, 0], ["O", "6i", 0.1658, 0.8342, 0.6672]], "relaxed_in": "r²SCAN+U (U = 1 eV on uranium and 1 eV on Np)", "starting_structure": "a calculated one from the Alexandria database"}, "values": {"sites": {"Rb1": {"Vzz_1e21_V_per_m2": -0.22, "asymmetry": 0.0, "Vzz_axis": "along c", "isotope": "87Rb", "quadrupole_coupling_size_MHz": 0.699, "highest_NQR_line_MHz": 0.35}, "Rb2": {"Vzz_1e21_V_per_m2": 0.31, "asymmetry": 0.0, "Vzz_axis": "along c", "isotope": "87Rb", "quadrupole_coupling_size_MHz": 1.01, "highest_NQR_line_MHz": 0.505}, "U": {"Vzz_1e21_V_per_m2": null}, "Np": {"Vzz_1e21_V_per_m2": null}, "O1": {"Vzz_1e21_V_per_m2": 1.89, "asymmetry": 0.02, "isotope": "17O", "quadrupole_coupling_size_MHz": 1.17, "highest_NQR_line_MHz": 0.352}, "O2": {"Vzz_1e21_V_per_m2": 2.52, "asymmetry": 0.27, "isotope": "17O", "quadrupole_coupling_size_MHz": 1.56, "highest_NQR_line_MHz": 0.462}}}, "ground_state": {"method": "r²SCAN+U", "program": "dft", "energy_above_hull_meV_per_atom": 24, "magnetic_order": "antiferromagnetic"}, "notes_on_the_results": {"notes": ["In 10²¹ V/m², Vzz comes out as +1.02 (asymmetry 0.00) at U and +8.43 (asymmetry 0.00) at Np. That isn't given as a value, since the f shell may be partly filled, and this calculation can't be relied on for which of its orbitals are filled.", "The remaining notes are on the crystal's structure and ground state.", "The electrons with a U may settle in several states, and this is the lowest that a search found in this cell."]}, "run_times": {"this_property": ["r²SCAN+U single point with electric field gradients (30 atoms, 72 k-points, spin-polarised): 2.0 min on 16 vCPUs (Intel Xeon)."]}}